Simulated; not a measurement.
{"formula": "NiIr2Pt", "space_group": "I-4m2", "property": "magnetic ordering temperature, exchange couplings and magnons", "method": {"name": "r²SCAN linear response, with a classical Monte Carlo", "program": "The DFT code and UppASD 6.0.2"}, "notes": ["The spins are turned slightly, with all the electrons free to relax, and the energy is mapped on E = −Σ J e·e over pairs of unit vectors, so a positive J favours parallel spins.", "The model leaves out anisotropy, which can hold a collinear order against a small gain.", "The Curie–Weiss temperature is much rougher than an ordering temperature, and can have the wrong sign where couplings compete.", "A coupling's neighbours are the number of such pairs that an atom of its first site has, on average.", "An element's sites are numbered as they come in the structure.", "The values leave out spin–orbit coupling.", "The remaining notes are on the crystal's structure and ground state.", "r²SCAN can give a metal moments that are too large, or that the real one lacks, and can choose the wrong order."], "caution": "Some of these results are doubtful; see the notes after them.", "structure": {"cell": {"a": 3.798, "c": 7.566}, "sites": [["Ni", "2a", 0, 0, 0], ["Ir", "2b", 0, 0, 0.5], ["Ir", "2c", 0, 0.5, 0.25], ["Pt", "2d", 0, 0.5, 0.75]], "relaxed_in": "r²SCAN", "starting_structure": "a calculated one from the Alexandria database"}, "values": {"curie_temperature_K": null, "mean_field_temperature_K": null, "curie_weiss_temperature_K": 147, "model_keeps_the_order": false, "magnon_bandwidth_meV": null, "mean_spins_with_what_they_induce_μB": {"Ni": 1.08}, "chief_couplings": [{"pair": "Ni–Ni", "distance_Å": 3.8, "neighbours": 4, "J_meV": 2.52}, {"pair": "Ni–Ni", "distance_Å": 4.64, "neighbours": 8, "J_meV": 1.91}, {"pair": "Ni–Ni", "distance_Å": 5.37, "neighbours": 4, "J_meV": 0.91}, {"pair": "Ni–Ni", "distance_Å": 7.1, "neighbours": 16, "J_meV": 0.69}, {"pair": "Ni–Ni", "distance_Å": 7.6, "neighbours": 4, "J_meV": 0.69}, {"pair": "Ni–Ni", "distance_Å": 8.49, "neighbours": 8, "J_meV": 0.62}, {"pair": "Ni–Ni", "distance_Å": 10.72, "neighbours": 8, "J_meV": -1.03}]}, "ground_state": {"method": "r²SCAN", "program": "dft", "energy_above_hull_meV_per_atom": 66, "magnetic_order": "ferromagnetic"}, "notes_on_the_results": {"notes": ["In this calculation it is a metal. The moments on Ir1 (0.18 μB) and Ir2 (0.16 μB) count as induced, and not as spins. Induced moments are by Hirshfeld's partitioning.", "All of one atom's couplings add up to: Ni +38.1 meV. The model fades them out between 12 and 24 Å, and each sum is of the faded ones, though the chief couplings are given whole.", "Cooled in UppASD, the model ends in a spiral with a period of about 34 Å, 0.35 meV per spin below this order. That gain is 1.8% of the cooled state's energy. In that state the Ni–Ni pairs at 4.64 Å that are parallel in this order have a mean cosine of +0.77, and the Ni–Ni pairs at 10.72 Å that are parallel in this order have a mean cosine of +0.17.", "In a classical Monte Carlo (UppASD) the cooled state orders at 115 K, against 150 K in mean field. Since that state isn't the collinear order that was calculated, neither of its temperatures is given as a value. Couplings from small turns may not hold so far from the calculated order, so they suggest only that turning some spins would lower it. Moments this small change their size as they turn, which the model leaves out, so the temperatures may be wrong by a factor of two or more.", "The response is on a k-mesh of 2,025 points, with a smearing of 0.1 eV.", "A metal's distant couplings converge slowly. In our test on 142 metals of up to 16 atoms, by the force theorem, a k-mesh 1.5 times as fine, with the couplings faded out by 36 Å, changed the mean-field temperature by a median 1%. It changed those stiffnesses and magnon speeds that we would give as values by a median 3%, and one in ten by over 14%, and it reversed the order's stability against small turns in 9 of the metals."]}, "run_times": {"this_property": ["r²SCAN single point (4 atoms, 245 k-points, spin-polarised, light settings): 7 s on 4 vCPUs (Intel Xeon).", "r²SCAN single point with exchange couplings (4 atoms, 2,025 k-points, spin-polarised): 18 min on 4 vCPUs (Intel Xeon).", "UppASD, classical Heisenberg Monte Carlo temperature scan with the model's ground state (1 spin and 519 couplings per cell, supercells of some thousands of spins): 14 min on 2 vCPUs (AMD EPYC).", "Together these used 1.7 vCPU-hours."]}}